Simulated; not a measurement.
{"material": "amorphous Al₀.₇Mg₀.₃O₁.₃₅ on 4H-SiC", "family": "amorphous insulators on GaN and silicon carbide", "design": {"channel": "4H-SiC", "host": "Al", "guest": "Mg", "share": 0.3, "nitrogen": 0}, "what": "one cell of amorphous Al₀.₇Mg₀.₃O₁.₃₅", "formula": "Al38Mg16O73", "method": "Quenched from the melt with the learned potential PET-MAD, which also gave the vibrations, and relaxed with its cell in r²SCAN (our DFT code). The gap with vibrations is from one snapshot, so its difference from the gap at rest is noisy. A gap is at Γ. It passes over one filled level for every 20 anions, and up to as many empty ones that are spread over fewer than ten atoms. Our DFT code is version 0.2.0, and VASP is version 6.6.1, in our patched build r10. PET-MAD gives forces in two ways, as the gradient of its energy and by a quicker direct prediction, which needn't agree with it. This cell was quenched with the gradient, and the glasses in the method's own check against measurements with the direct forces. The optical permittivity is from r²SCAN in VASP.", "check_against_measurements": {"summary": "Barriers for holes were compared with 18 photoemission values from three groups, mostly of simple oxides on GaN. A change of insulator within one group's values was 0.63 eV off, against 1.03 eV for predicting no change, but among the metal oxides alone it was hardly better than predicting no change. Barriers for electrons failed the same check (1.6 eV off, no better than no change), and oxynitrides, the interface's own dipole and the other properties are unchecked.", "properties": {"barrier for holes": {"bar": "missed, with an error in a change of 0.63 eV, where 0.5 was allowed and predicting no change gives 1.03", "least_change_taken_as_resolved": "0.65 eV"}}, "failed": {"barrier for electrons": "an error in a change of 1.63 eV, against a bar of 0.50 and 1.60 for predicting no change"}}, "known_limit": "Against 12 measured cases on GaN and SiC, ten of this method's conduction edges were within about 0.8 eV, as often high as low. MgO's was about 3 eV too low, and that of an oxide of Al and Ti 1.5 eV too high. So a change in the barrier for electrons between insulators was no better than predicting none.", "caveats": ["By our own rule, a cell is partly crystallised if its cations' strongest Bragg peak is over half a perfect crystal's. Glassy ones have 0.15 to 0.4 of it, and some lie between.", "The hybrid's gaps of these glasses can miss those of real films by about 2 eV either way. Silica's is 9.9 eV against a measured 8.9 (Afanas'ev and Stesmans, 2000), and MgO's barriers on GaN are 2.3 eV for holes and 0.1 for electrons, against a measured 1.2 and 2.8 (Supardan and colleagues, 2019)."], "quench_ps": 14.1, "partly_crystallised": false, "density_g_cm3": 2.947, "optical_permittivity_zz": 2.704, "gap_ev": {"r2scan": 4.08, "hse06": 5.131, "dielectric_dependent_pbe0": 7.053, "dielectric_dependent_pbe0_with_vibrations": 6.686}, "cations": {"Al": {"anions_around": 4.368, "median_bond_angstrom": 1.79}, "Mg": {"anions_around": 4.75, "median_bond_angstrom": 2.054}}, "largest_force_left_ev_angstrom": 0.019, "structure_from_learned_potential": {"lattice_angstrom": [[11.323, 0.0, 0.0], [0.0, 11.323, 0.0], [0.0, 0.0, 11.323]], "sites_fractional": [["Mg", 0.372, 0.2698, 0.6704], ["O", 0.9526, 0.4114, 0.2825], ["Mg", 0.7157, 0.2031, 0.4344], ["O", 0.741, 0.2611, 0.0432], ["Al", 0.0918, 0.6014, 0.5222], ["Mg", 0.2264, 0.3555, 0.4538], ["Mg", 0.0379, 0.1019, 0.5071], ["Al", 0.6245, 0.212, 0.7008], ["Al", 0.6613, 0.0258, 0.305], ["O", 0.9759, 0.6286, 0.8878], ["O", 0.9477, 0.1869, 0.9401], ["O", 0.7833, 0.8146, 0.1028], ["Al", 0.9341, 0.0438, 0.2531], ["Al", 0.6328, 0.7672, 0.4161], ["O", 0.2344, 0.9471, 0.1626], ["Al", 0.992, 0.4807, 0.9025], ["O", 0.3354, 0.6929, 0.0856], ["Mg", 0.7936, 0.0974, 0.916], ["O", 0.2711, 0.4115, 0.6158], ["Al", 0.6572, 0.8971, 0.0604], ["O", 0.7212, 0.9469, 0.6743], ["O", 0.968, 0.1299, 0.68], ["O", 0.3963, 0.5704, 0.2813], ["Al", 0.6093, 0.9748, 0.5688], ["O", 0.5709, 0.3928, 0.2099], ["O", 0.5606, 0.3539, 0.6677], ["Al", 0.8418, 0.6397, 0.5601], ["O", 0.9494, 0.9925, 0.1042], ["O", 0.0658, 0.3858, 0.796], ["O", 0.5723, 0.1584, 0.3356], ["O", 0.2037, 0.5289, 0.9105], ["Al", 0.2561, 0.0118, 0.0131], ["Al", 0.706, 0.3674, 0.9051], ["O", 0.1577, 0.9992, 0.5888], ["O", 0.7181, 0.5593, 0.6058], ["O", 0.5936, 0.7622, 0.5768], ["Al", 0.8951, 0.3, 0.0428], ["Al", 0.2924, 0.2287, 0.1659], ["O", 0.9226, 0.9636, 0.525], ["O", 0.1277, 0.5967, 0.6767], ["O", 0.6516, 0.6847, 0.2793], ["O", 0.4353, 0.2377, 0.0983], ["Al", 0.0461, 0.2802, 0.28], ["O", 0.3837, 0.0571, 0.9436], ["Mg", 0.3725, 0.5546, 0.552], ["Mg", 0.4883, 0.7034, 0.2057], ["O", 0.6468, 0.131, 0.5712], ["O", 0.1015, 0.8181, 0.7717], ["Al", 0.9275, 0.8333, 0.44], ["O", 0.3237, 0.1288, 0.2784], ["Al", 0.741, 0.8746, 0.8122], ["O", 0.0014, 0.4294, 0.0572], ["Al", 0.1079, 0.8519, 0.9215], ["O", 0.8595, 0.3958, 0.9035], ["Al", 0.8766, 0.9957, 0.6693], ["Al", 0.4172, 0.0211, 0.7926], ["O", 0.7541, 0.3529, 0.4901], ["O", 0.801, 0.1005, 0.3188], ["O", 0.5067, 0.1511, 0.7763], ["O", 0.6683, 0.7352, 0.8202], ["O", 0.3593, 0.3755, 0.8153], ["O", 0.6983, 0.5736, 0.0565], ["O", 0.3459, 0.445, 0.0749], ["Al", 0.3354, 0.8078, 0.4026], ["Al", 0.4864, 0.3878, 0.0826], ["O", 0.8904, 0.725, 0.6764], ["O", 0.8819, 0.949, 0.8199], ["Al", 0.2176, 0.0185, 0.2989], ["Mg", 0.1587, 0.8272, 0.6033], ["O", 0.3524, 0.1814, 0.5151], ["O", 0.0684, 0.7929, 0.065], ["O", 0.0551, 0.7507, 0.4875], ["Mg", 0.4172, 0.7945, 0.9481], ["Mg", 0.9155, 0.3925, 0.4489], ["O", 0.9367, 0.8852, 0.2931], ["Al", 0.6396, 0.4356, 0.5542], ["Al", 0.3301, 0.5716, 0.9887], ["Al", 0.4957, 0.4666, 0.8033], ["O", 0.3798, 0.3393, 0.3545], ["O", 0.2568, 0.8547, 0.9695], ["O", 0.2386, 0.753, 0.2886], ["O", 0.526, 0.4902, 0.4666], ["Mg", 0.1752, 0.4303, 0.0787], ["O", 0.4789, 0.7931, 0.3577], ["O", 0.9057, 0.656, 0.1914], ["Al", 0.6231, 0.6341, 0.9388], ["Al", 0.4825, 0.4514, 0.3245], ["O", 0.951, 0.5386, 0.5169], ["Al", 0.4235, 0.1941, 0.3782], ["Al", 0.2188, 0.7919, 0.1286], ["O", 0.6513, 0.5096, 0.8297], ["O", 0.6292, 0.0149, 0.1573], ["O", 0.0744, 0.0806, 0.3241], ["Mg", 0.1227, 0.0585, 0.7508], ["O", 0.7999, 0.7422, 0.451], ["O", 0.478, 0.5886, 0.6914], ["O", 0.4353, 0.8677, 0.7986], ["O", 0.1946, 0.1544, 0.065], ["O", 0.2898, 0.955, 0.42], ["O", 0.3097, 0.7411, 0.5438], ["O", 0.5593, 0.7762, 0.0455], ["O", 0.1826, 0.3243, 0.221], ["O", 0.1398, 0.5648, 0.1835], ["Al", 0.6254, 0.6506, 0.6903], ["Al", 0.9351, 0.824, 0.1458], ["Al", 0.3106, 0.0393, 0.5665], ["O", 0.6804, 0.9655, 0.9253], ["Al", 0.2447, 0.5954, 0.2907], ["O", 0.0567, 0.2775, 0.4414], ["O", 0.2004, 0.5362, 0.4294], ["O", 0.2939, 0.0989, 0.7249], ["O", 0.7412, 0.2358, 0.8005], ["O", 0.4534, 0.9708, 0.5986], ["O", 0.4652, 0.5951, 0.9178], ["O", 0.9685, 0.2065, 0.1617], ["Al", 0.0158, 0.6862, 0.7549], ["Al", 0.9895, 0.5283, 0.1884], ["O", 0.6511, 0.9304, 0.4225], ["Mg", 0.4285, 0.2257, 0.9173], ["Al", 0.0389, 0.1056, 0.037], ["Mg", 0.6098, 0.2047, 0.1553], ["Al", 0.7512, 0.6681, 0.1642], ["Al", 0.205, 0.4566, 0.7596], ["Mg", 0.9297, 0.2694, 0.7828], ["Mg", 0.4378, 0.7951, 0.6474], ["O", 0.5495, 0.3586, 0.9417], ["O", 0.1123, 0.0117, 0.9242]]}, "structure_after_r2scan": {"lattice_angstrom": [[11.076, 0.165, 0.225], [0.165, 11.486, -0.096], [0.225, -0.096, 11.446]], "sites_fractional": [["Mg", 0.3593, 0.2639, 0.674], ["O", 0.9477, 0.4142, 0.2854], ["Mg", 0.7213, 0.2036, 0.4364], ["O", 0.7422, 0.2618, 0.0447], ["Al", 0.0903, 0.6067, 0.5279], ["Mg", 0.2223, 0.3591, 0.4619], ["Mg", 0.0369, 0.1086, 0.5055], ["Al", 0.631, 0.2123, 0.7012], ["Al", 0.6603, 0.0285, 0.3035], ["O", 0.9575, 0.6234, 0.8917], ["O", 0.9569, 0.1782, 0.9358], ["O", 0.7863, 0.8194, 0.1124], ["Al", 0.938, 0.0337, 0.261], ["Al", 0.6268, 0.7691, 0.4106], ["O", 0.2459, 0.9441, 0.1642], ["Al", 0.9863, 0.4795, 0.9089], ["O", 0.3382, 0.6851, 0.0958], ["Mg", 0.8068, 0.0827, 0.9021], ["O", 0.27, 0.4147, 0.6198], ["Al", 0.6634, 0.9027, 0.0594], ["O", 0.7131, 0.9298, 0.6682], ["O", 0.9505, 0.1529, 0.6598], ["O", 0.4016, 0.5698, 0.2828], ["Al", 0.61, 0.9712, 0.5654], ["O", 0.5706, 0.3849, 0.2076], ["O", 0.5675, 0.3506, 0.6652], ["Al", 0.8389, 0.652, 0.5701], ["O", 0.9552, 0.9904, 0.112], ["O", 0.0733, 0.3902, 0.8044], ["O", 0.5707, 0.1592, 0.3494], ["O", 0.2119, 0.5451, 0.906], ["Al", 0.2658, 0.0038, 0.012], ["Al", 0.7078, 0.3498, 0.9089], ["O", 0.1442, 0.9957, 0.5998], ["O", 0.7135, 0.5675, 0.606], ["O", 0.5776, 0.7629, 0.5679], ["Al", 0.8992, 0.2953, 0.0412], ["Al", 0.2914, 0.2174, 0.1625], ["O", 0.9113, 0.9785, 0.5114], ["O", 0.1214, 0.6019, 0.6792], ["O", 0.654, 0.6829, 0.2803], ["O", 0.4356, 0.235, 0.0968], ["Al", 0.0447, 0.2841, 0.2758], ["O", 0.3901, 0.0575, 0.937], ["Mg", 0.3696, 0.5516, 0.5532], ["Mg", 0.4887, 0.7069, 0.2042], ["O", 0.6877, 0.1195, 0.5826], ["O", 0.0965, 0.8111, 0.7851], ["Al", 0.9218, 0.8403, 0.4428], ["O", 0.3258, 0.1295, 0.2795], ["Al", 0.7696, 0.853, 0.788], ["O", 0.0011, 0.4311, 0.0587], ["Al", 0.1255, 0.8435, 0.9291], ["O", 0.8627, 0.3854, 0.907], ["Al", 0.8426, 0.0316, 0.6436], ["Al", 0.4123, 0.0255, 0.7843], ["O", 0.7555, 0.3528, 0.4903], ["O", 0.8013, 0.0994, 0.3177], ["O", 0.5034, 0.1527, 0.7639], ["O", 0.6605, 0.7255, 0.8111], ["O", 0.3596, 0.3734, 0.8145], ["O", 0.6996, 0.5866, 0.0501], ["O", 0.3498, 0.45, 0.0675], ["Al", 0.3249, 0.8101, 0.4036], ["Al", 0.4856, 0.3816, 0.0835], ["O", 0.8749, 0.7357, 0.6987], ["O", 0.8935, 0.9725, 0.7798], ["Al", 0.222, 0.0189, 0.2982], ["Mg", 0.146, 0.8279, 0.6124], ["O", 0.3326, 0.1839, 0.5154], ["O", 0.0787, 0.7875, 0.0688], ["O", 0.0417, 0.7539, 0.5019], ["Mg", 0.4442, 0.7957, 0.9346], ["Mg", 0.9169, 0.4006, 0.4528], ["O", 0.9435, 0.879, 0.2958], ["Al", 0.6408, 0.441, 0.5562], ["Al", 0.3378, 0.5773, 0.9877], ["Al", 0.5015, 0.456, 0.7987], ["O", 0.3786, 0.3428, 0.3633], ["O", 0.2751, 0.8478, 0.9721], ["O", 0.2317, 0.7532, 0.2932], ["O", 0.5281, 0.4889, 0.4657], ["Mg", 0.1797, 0.4323, 0.0803], ["O", 0.4726, 0.7952, 0.3578], ["O", 0.9065, 0.657, 0.1892], ["Al", 0.6418, 0.611, 0.9172], ["Al", 0.4841, 0.4493, 0.3265], ["O", 0.9484, 0.5447, 0.5267], ["Al", 0.4153, 0.1973, 0.3822], ["Al", 0.2281, 0.7923, 0.1339], ["O", 0.6631, 0.4837, 0.8281], ["O", 0.6383, 0.0266, 0.1546], ["O", 0.0743, 0.0806, 0.3238], ["Mg", 0.0718, 0.036, 0.76], ["O", 0.7962, 0.749, 0.4608], ["O", 0.4761, 0.5748, 0.6907], ["O", 0.4327, 0.8733, 0.7874], ["O", 0.198, 0.142, 0.0672], ["O", 0.2812, 0.9583, 0.4232], ["O", 0.299, 0.7476, 0.5447], ["O", 0.5473, 0.8055, 0.0658], ["O", 0.1845, 0.3217, 0.2119], ["O", 0.1389, 0.5581, 0.1935], ["Al", 0.6059, 0.6609, 0.6787], ["Al", 0.9401, 0.8195, 0.1501], ["Al", 0.2963, 0.0442, 0.5714], ["O", 0.7139, 0.939, 0.9183], ["Al", 0.2462, 0.5964, 0.2915], ["O", 0.0581, 0.2823, 0.4351], ["O", 0.2032, 0.5412, 0.4337], ["O", 0.284, 0.1009, 0.7253], ["O", 0.7412, 0.2248, 0.8058], ["O", 0.4507, 0.9831, 0.5919], ["O", 0.477, 0.5982, 0.9142], ["O", 0.9724, 0.212, 0.1562], ["Al", 0.0096, 0.6848, 0.7664], ["Al", 0.9866, 0.5266, 0.1926], ["O", 0.6478, 0.9306, 0.4167], ["Mg", 0.428, 0.2242, 0.9155], ["Al", 0.0418, 0.101, 0.0415], ["Mg", 0.616, 0.2064, 0.1591], ["Al", 0.7512, 0.6747, 0.1591], ["Al", 0.2118, 0.4608, 0.7668], ["Mg", 0.9395, 0.2737, 0.7827], ["Mg", 0.4233, 0.8154, 0.6344], ["O", 0.5472, 0.3508, 0.9405], ["O", 0.1168, 0.9991, 0.9306]]}, "run_times": ["r²SCAN and HSE06 on the channel's crystal in our DFT code (8 atoms): 8 s on 16 vCPUs (Intel Xeon).", "melt and quench of the insulator on the channel with PET-MAD, 10 runs (295 atoms): 669 to 1,123 s each on 16 vCPUs (AMD EPYC, Intel Xeon).", "r²SCAN relaxation of the stack in our DFT code, 10 runs (391 atoms): 143 to 225 s each on 16 vCPUs (AMD EPYC, Intel Xeon).", "melt, quench and vibrations of the glass with PET-MAD, on its energy's gradient, 6 runs (127 atoms): 3,859 to 5,765 s each on 4 vCPUs (AMD EPYC).", "r²SCAN relaxation of the glass in our DFT code, 6 runs (127 atoms): 131 to 364 s each on 16 vCPUs (AMD EPYC, Intel Xeon).", "levels of the glass in our DFT code, once with HSE06 and twice with dielectric-dependent PBE0, 6 runs (127 atoms): 166 to 451 s each on 16 vCPUs (AMD EPYC, Intel Xeon)."]}